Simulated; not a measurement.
{"formula": "La4P2Te", "space_group": "R-3m", "property": "a calculation that gave no result", "of": {"calculation": "magnetocrystalline anisotropy", "settings": {"functional": "r2SCAN", "self-consistent": false}}, "method": {"name": "magnetocrystalline anisotropy, for the crystal as relaxed in r²SCAN+rVV10", "program": "dft"}, "notes": ["The remaining notes are on the crystal's structure and ground state.", "r²SCAN+rVV10 can give a metal moments that are too large, or that the real one lacks, and can choose the wrong order."], "caution": "The crystal's structure or ground state is in some doubt; see the notes after the results.", "structure": {"cell": {"a": 4.278, "c": 42.301}, "sites": [["La", "6c", 0, 0, 0.128], ["La", "6c", 0, 0, 0.2828], ["P", "6c", 0, 0, 0.4225], ["Te", "3a", 0, 0, 0]], "relaxed_in": "r²SCAN+rVV10", "starting_structure": "a calculated one from the Alexandria database"}, "ground_state": {"method": "r²SCAN+rVV10", "program": "dft", "energy_above_hull_meV_per_atom": 53, "magnetic_order": "ferromagnetic", "kind_of_order_is_decided_in_this_method": false}, "notes_on_the_results": {"notes": ["The anisotropy is not settled, since the spins' response to spin–orbit coupling could not be solved.", "The remaining notes are on the crystal's structure and ground state.", "The magnetic order is undecided, since the lowest states are too close to rank with confidence."]}, "run_times": {"this_calculation": ["r²SCAN single point with force-theorem magnetic anisotropy, stopped by an error (7 atoms, 196 k-points, spin-polarised): 28 s on 16 vCPUs (Intel Xeon)."]}}